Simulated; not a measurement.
{"formula": "Sn(BF4)F", "space_group": "Cc", "property": "Bader charges", "method": {"name": "r²SCAN+rVV10, with Bader's analysis of the density", "program": "our DFT code", "known_error": "In our tests on over 100 crystals, our DFT code's and VASP's mean charges of an element differed by 0.01 e in the median, and by about 0.3 e at most, in perchlorates, where our DFT code's match a calculation with all the electrons."}, "notes": ["Sites are numbered by element in the order of the structure's list, and are given only where an element's atoms differ by 0.05 e or more.", "A Bader charge is not an oxidation state: in a salt it's usually smaller, and in an alloy it also counts how the atoms share the space.", "Our own script averages the atoms' charges, and gives any maximum of the density on a bond between two like atoms of a non-metal or metalloid to those atoms.", "The values leave out spin–orbit coupling.", "The remaining notes are on the crystal's structure and ground state.", "The gap of a halide in r²SCAN+rVV10 is typically 25 to 35% too narrow, by our tests."], "caution": "The crystal's structure or ground state is in some doubt; see the notes after the results.", "values": {"mean_charges_e": {"Sn": 1.67, "B": 2.52, "F": -0.84}, "charges_of_unlike_sites_e": {"F1": -0.76, "F2": -0.87, "F3": -0.84, "F4": -0.86, "F5": -0.86}, "mean_basin_volumes_Å3": {"Sn": 23.4, "B": 1.0, "F": 14.6}}, "structure": {"cell": {"a": 11.044, "b": 6.628, "c": 5.572, "beta": 106.32}, "sites": [["Sn", "4a", 0, 0.217, 0], ["B", "4a", 0.2606, 0.309, -0.1227], ["F", "4a", 0.0541, 0.0404, 0.3234], ["F", "4a", 0.1512, 0.6354, 0.197], ["F", "4a", 0.2256, 0.2219, 0.0826], ["F", "4a", 0.3329, 0.5163, 0.4746], ["F", "4a", 0.3344, 0.1762, -0.2096]], "relaxed_in": "r²SCAN+rVV10", "starting_structure": "a calculated one from the Alexandria database"}, "ground_state": {"method": "r²SCAN+rVV10", "program": "our DFT code", "energy_above_hull_meV_per_atom": 0, "magnetic_order": "none"}, "notes_on_the_results": {"notes": ["The remaining notes are on the crystal's structure and ground state.", "The crystal's relaxation moved far from the starting structure.", "The crystal's strongest bonds, judged by their lengths, formed chains before its relaxation, and now form a three-dimensional network."]}, "run_times": {"this_property": ["Our DFT code, r²SCAN+rVV10 single point with Bader charges (14 atoms, 196 k-points): 16 s on 16 vCPUs (AMD EPYC)."]}}